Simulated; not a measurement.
{"formula": "Sr2Zn(OH)6", "space_group": "P2_1/c", "property": "orbital make-up of the electronic states", "method": {"name": "r²SCAN, with Löwdin's projections of the states", "program": "our DFT code", "known_error": "In our tests on 61 crystals, our DFT code and VASP agreed within 0.05 eV on a centre and 1 point on a share nine times in ten, but another choice of orbitals often changes a share by 10 to 60% of itself, and typically moves a centre by 0.1 eV, or by 0.3 for an early metal's d and 0.7 for a metal's p."}, "notes": ["Our DFT code projects the states on free atoms' orbitals, made orthogonal by Löwdin's method, and our own script averages over energy, so counts and shares are approximate.", "A shell's centre is the mean energy of the middle 80% of its filled states, over all its element's atoms, and its marks are the means around their 10% and 90% points. Its count includes its share of the bonds, so a formally empty shell has one too.", "What a shell has below the lowest energy that is counted, as in the 2s bands of N, O and F, is left out, so its count can be short.", "In our tests against measurement (in arXiv:1505.05245 and arXiv:2007.11150), r²SCAN put the d states of Zn and Cd 1.6 to 3.2 eV too high.", "Energies are from the valence-band top, and states are counted down to −12 eV, or −17 for Zn 3d. A shell may have gaps between its marks, so its centre is a mean and needn't be a level. Weight in a distant band can pull a mark far out, and the centre too.", "The shares of the highest filled and the lowest empty state are means over any states that are degenerate with them. Those within 0.3 eV can differ, since a flatter band nearby can outweigh that state.", "The empty d shell of Sr is projected on for the shares, and not for the counts.", "The d shell of Sr is wide enough to take in part of the neighbours' states, so its weight in the filled states can be too high.", "The remaining notes are on the crystal's structure and ground state.", "The gap in r²SCAN is typically 20 to 30% too narrow, by our tests."], "caution": "Some of these results are doubtful; see the notes after them.", "values": {"filled_shells": {"Zn 3d": {"electrons_per_atom": 10.0, "centre_eV": -4.03, "lower_mark_eV": -5.0, "upper_mark_eV": -2.1}, "O 2p": {"electrons_per_atom": 5.2, "centre_eV": -2.66, "lower_mark_eV": -5.7, "upper_mark_eV": -0.8}, "H 1s": {"electrons_per_atom": 0.3, "centre_eV": -5.51, "lower_mark_eV": -6.3, "upper_mark_eV": -3.8}}, "shares_within_0.3_eV_of_the_valence_band_top_percent": {"O 2p": 74, "Zn 3d": 21, "Sr 4d": 2, "the rest": 3}, "shares_within_0.3_eV_of_the_conduction_band_bottom_percent": {"H 1s": 15, "O 2p": 6, "Sr 4d": 1, "the rest": 78}, "shares_of_the_highest_filled_state_percent": {"O 2p": 76, "Zn 3d": 21, "Sr 4d": 1, "the rest": 2}, "shares_of_the_lowest_empty_state_percent": {"H 1s": 14, "O 2p": 4, "the rest": 81}}, "structure": {"cell": {"a": 5.716, "b": 6.184, "c": 9.849, "beta": 124.78}, "sites": [["Sr", "4e", 0.2812, 0.0753, 0.746], ["Zn", "2a", 0, 0, 0], ["O", "4e", 0.1415, 0.0314, 0.2473], ["O", "4e", 0.2172, 0.7191, 0.0484], ["O", "4e", 0.3878, 0.2107, 0.0556], ["H", "4e", 0.2906, 0.5755, 0.8093], ["H", "4e", 0.3029, 0.7177, 0.9874], ["H", "4e", 0.2868, 0.1818, 0.469]], "relaxed_in": "r²SCAN", "starting_structure": "a measured one from the Crystallography Open Database"}, "ground_state": {"method": "r²SCAN", "program": "our DFT code", "energy_above_hull_meV_per_atom": 0, "magnetic_order": "none"}, "notes_on_the_results": {"notes": ["The rest of the states lies in shells that aren't named, such as most elements' outer s, or in no orbital, as between the atoms. At the conduction-band bottom it is so large that the named shells are a poor description. Most metals' empty p shells aren't projected on, so their neighbours' counts and shares take in part of that weight."]}, "run_times": {"this_property": ["Our DFT code, r²SCAN single point with density of states, 2 runs (30 atoms, 60 k-points, 630-point k-mesh for the density of states): 35 to 36 s each on 16 vCPUs (AMD EPYC).", "Of these, the runs added for the analysis of the shells (methods run: r²SCAN) used 9.3 vCPU-minutes.", "Of these, the runs added for the analysis of the band edges (methods run: r²SCAN) used 9.6 vCPU-minutes.", "A calculation may also rest on runs that weren't added for it."]}}